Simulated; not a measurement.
{"formula": "Mg5SeS4", "space_group": "I4/mmm", "property": "point defect", "of": {"defect": "F on Se's site"}, "method": {"name": "DD-RSH-CAM supercell at one k-point, with the atoms held where r²SCAN left them after a search in PBEsol, and corrected for its size", "program": "VASP 6.6.1, with our DFT code for the band gap and the permittivities, and pydefect 0.10.1 for the correction", "known_error": "Seventeen donors' levels were 0.19 eV from measured ones on average, but the six deeper than 0.1 eV were 0.4 off and the worst 1.7."}, "notes": ["Charges from +1 to −1 were calculated, in a supercell of 90 atoms whose images lie 11.2 Å apart. There, at one mean-value k-point, away from Γ, VASP relaxed twelve defect structures with PBEsol, and then, with r²SCAN, the best at each charge that the defect held. A relaxation stops, often at its first step in the second functional, once it is predicted to gain under 4 meV more in the first or 8 meV in the second, and that gain is counted. One that runs out of steps may have up to 50 meV left. The size correction (after Kumagai and Oba) uses a static permittivity of 15.5 to 15.9 by axis.", "Only the nearest neighbours are listed, so longer bonds may be left out.", "The remaining notes are on the crystal's structure and ground state.", "The gap in r²SCAN is typically 20 to 30% too narrow, by our tests."], "caution": "Some of these results are doubtful; see the notes after them.", "values": {"host_band_gap_eV": 4.11, "stable_charges": null, "transition_levels": [{"charges": "+1/-1", "above_valence_band_eV": null, "below_conduction_band_eV": null}]}, "structure": {"cell": {"a": 3.722, "c": 26.274}, "sites": [["Mg", "2a", 0, 0, 0], ["Mg", "4e", 0, 0, 0.2003], ["Mg", "4e", 0, 0, 0.3964], ["Se", "2b", 0, 0, 0.5], ["S", "4e", 0, 0, 0.1018], ["S", "4e", 0, 0, 0.2989]], "relaxed_in": "r²SCAN", "starting_structure": "a calculated one from the Alexandria database"}, "ground_state": {"method": "r²SCAN", "program": "our DFT code", "energy_above_hull_meV_per_atom": 13, "magnetic_order": "none"}, "notes_on_the_results": {"notes": ["VASP then ran DD-RSH-CAM on two of the defect's structures and on the perfect cell, with the atoms held. Those are the states that were stable in r²SCAN or might become so, and the hybrid hasn't tested any other charge. The valence-band top is the perfect cell's highest level, moved by r²SCAN's step from its k-point to the true top, and the gap of 4.1 eV is DD-RSH-CAM's by our DFT code. DD-RSH-CAM's share of exact exchange falls from 100% at short range to 20% at long range, which is the inverse of the crystal's electronic permittivity, and is half way between at 0.4 Å.", "As the Fermi level rises through the gap, the defect's charge seems to go from +1 to −1. (+1/−1) isn't settled: at a charge of 0, the search for a trapped electron found only one that has at most a quarter of its orbital on any one atom, and whose depth this method can't give. Whatever that state's energy, the charges +1 and −1 cross 3.57 eV above the valence-band top and 0.54 eV below the conduction-band bottom, so the donor level is at least that deep. The charge of −1 may not be stable at all, since the state at a charge of 0 may lie lower.", "Counting from the valence-band top, the study from r²SCAN's energies, in HSE06's gap of 3.5 eV, has (+1/−1) unsettled at 3.36 eV. Not all of that study's levels are settled.", "At a charge of +1, it has 3 Mg at 2.13 to 2.26 Å, where Se had 6 Mg at 2.63 to 2.72 Å (of which 3 Mg are now 3.20 to 3.36 Å away), and lies 0.7 Å off the site. At a charge of −1, it has 3 Mg at 1.99 to 2.07 Å, where Se had 6 Mg at 2.63 to 2.72 Å (of which 3 Mg are now 3.12 to 3.48 Å away), and lies 1.1 Å off the site."]}, "run_times": {"this_property": ["Our DFT code, r²SCAN DFPT permittivity and Born charges with their ground state (10 atoms, 49 k-points, further k-points of its own for the field's response): 30 s on 4 vCPUs (AMD EPYC).", "Our DFT code, RPA@r²SCAN dielectric matrix at one q-point with its ground state (10 atoms, 9 k-points, 759 empty bands, 150 eV screening cutoff): 18 s on 16 vCPUs (AMD EPYC).", "Our DFT code, DD-RSH-CAM single point (10 atoms, 25 k-points): 15 s on 16 vCPUs (AMD EPYC).", "Our DFT code, DD-RSH-CAM's screened stand-in single point with band energies (10 atoms, 25 k-points, bands at 4 k-points): 30 s on 16 vCPUs (AMD EPYC).", "Our DFT code, r²SCAN single point (10 atoms, 49 k-points): 6 s on 4 vCPUs (AMD EPYC).", "Our DFT code, HSE06 single point with band energies (10 atoms, 25 k-points, bands at 4 k-points): 22 s on 16 vCPUs (AMD EPYC).", "Our DFT code, r²SCAN single point with band energies (10 atoms, 144 k-points, bands at 4 k-points): 6 s on 4 vCPUs (AMD EPYC).", "Our DFT code, r²SCAN DFPT Γ-point phonons, permittivity and Born charges with their ground state (10 atoms, 49 k-points, further k-points of its own for the field's response): 23 s on 16 vCPUs (Intel Xeon).", "pydefect, finite-size charge corrections, 24 runs: 2 to 6 s each on 4 vCPUs (AMD EPYC), summing to 85 s.", "Its runs, timed or not, include those on the perfect crystal, and the semilocal search for the defect's structures."]}}